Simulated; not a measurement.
{"formula": "NaTlP2O6", "space_group": "C2/c", "property": "effective masses", "method": {"name": "r²SCAN without spin–orbit coupling or phonons, as the bare bands' conductivity masses, averaged over each edge's carriers at 300 K", "program": "The DFT code and BoltzTraP2 26.3.1", "known_error": "Without spin–orbit coupling, masses in compounds of Tl, Pb, Bi, Po or At can be far off, and in our tests on two lead chalcogenides were about four times the measured ones or more."}, "notes": ["A carrier's mass is the harmonic mean over directions.", "The distance to the next band is the least at one k-point, among the states within 0.1 eV of the edge.", "Spin–orbit coupling on its heavy atoms can change the masses markedly.", "Coordinates of k are in the reciprocal axes of the conventional cell.", "The remaining notes are on the crystal's structure and ground state.", "The gap in r²SCAN is typically 20 to 30% too narrow, by our tests.", "With spin–orbit coupling a gap in r²SCAN is usually too narrow, so it needn't be nearer the real one than the gap without."], "values": {"electron_mass_mₑ": 0.65, "electron_masses_by_direction_mₑ": {"at 27° from the normal to the ab plane": 0.59, "at 4° from [10−1]": 0.64, "along b": 0.73}, "electron_density_of_states_mass_mₑ": 1.0, "effective_density_of_conduction_states_at_300_K_per_cm3": 2.5e+19, "conduction_bottom_at": "near k = (0.65, 0, −0.01)", "distance_to_the_next_conduction_band_eV": 0.39, "hole_mass_mₑ": 2.8, "hole_masses_by_direction_mₑ": {"at 9° from the normal to the ab plane": 1.4, "at 9° from a": 3.3, "along b": 13}, "hole_density_of_states_mass_mₑ": 5.0, "effective_density_of_valence_states_at_300_K_per_cm3": 2.8e+20, "valence_top_at": "near k = (0.45, 0, −0.45)", "distance_to_the_next_valence_band_eV": 0.0}, "structure": {"cell": {"a": 10.845, "b": 11.933, "c": 4.613, "beta": 92.45}, "sites": [["Na", "4e", 0, 0.1715, 0.25], ["Tl", "4e", 0, 0.6163, 0.25], ["P", "8f", 0.213, 0.0767, 0.7451], ["O", "8f", 0.1282, 0.1687, 0.6558], ["O", "8f", 0.1508, 0.4087, 0.2578], ["O", "8f", 0.1723, 0.0366, 0.0633]], "relaxed_in": "r²SCAN", "starting_structure": "a calculated one from the Alexandria database"}, "ground_state": {"method": "r²SCAN", "program": "dft", "energy_above_hull_meV_per_atom": 56, "magnetic_order": "none"}, "run_times": {"this_property": ["r²SCAN single point with band energies, 6 runs (20 atoms, 40 k-points): from 5 s (bands at 50 k-points) to 42 s (bands at 320 k-points) on 16 vCPUs, summing to 2.2 min.", "r²SCAN single point with band energies (20 atoms, 40 k-points, bands at 2 k-points): 11 s on 4 vCPUs (Intel Xeon).", "BoltzTraP2, band interpolation and Boltzmann transport (20 atoms, 4 bands, 608 irreducible k-points): 18 s on 4 vCPUs (Intel Xeon).", "Together these used 37 vCPU-minutes."]}}